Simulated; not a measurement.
{"formula": "KTlTaBr6", "space_group": "P-31c", "property": "electric field gradients and quadrupole couplings", "method": {"name": "r²SCAN+rVV10", "program": "dft", "known_error": "In our tests on 74 crystals, none a known magnet or with a U, 83 quadrupole couplings lay typically 10% from the measured ones, but small ones can be far off, and in four salts with nearly degenerate d orbitals Fe's Mössbauer splittings were mostly 1.6 to 3 times too large."}, "notes": ["The gradients are for atoms at rest. Vzz is the tensor's principal value of largest size. A coupling is the size of eQVzz/h, for the isotope's tabulated quadrupole moment Q (Stone, IAEA, INDC(NDS)-0833, 2021).", "Spin–orbit coupling is left out, which can move the gradients at and beside Tl and Ta. In our tests it moved some heavy elements' by next to nothing, and Bi's in Bi₂Se₃ by over half.", "We haven't compared a gradient at Tl with measurement, so the known error doesn't cover it.", "The remaining notes are on the crystal's structure and ground state.", "Without a U, the gap in r²SCAN+rVV10 of a compound with moments on an open d shell can be several times too narrow.", "The magnetic orders were compared without spin–orbit coupling, which is strong on Ta, and can change which is lowest.", "r²SCAN+rVV10 can choose the wrong magnetic order, or give one to a crystal that really has none."], "caution": "The crystal's structure or ground state is in some doubt; see the notes after the results.", "structure": {"cell": {"a": 7.798, "c": 12.014}, "sites": [["K", "2b", 0, 0, 0], ["Tl", "2c", "1/3", "2/3", 0.25], ["Ta", "2d", "2/3", "1/3", 0.25], ["Br", "12i", 0.0661, 0.3972, 0.6258]], "relaxed_in": "r²SCAN+rVV10", "starting_structure": "a calculated one from the Alexandria database"}, "values": {"sites": {"K": {"Vzz_1e21_V_per_m2": 0.7, "asymmetry": 0.46, "isotope": "39K", "quadrupole_coupling_size_MHz": 1.02, "highest_NQR_line_MHz": 0.528}, "Tl": {"Vzz_1e21_V_per_m2": 7.2, "asymmetry": 0.22}, "Ta": {"Vzz_1e21_V_per_m2": 25.8, "asymmetry": 0.1, "isotope": "181Ta", "quadrupole_coupling_size_MHz": 1975, "highest_NQR_line_MHz": 423}, "Br": {"Vzz_1e21_V_per_m2": 19.0, "asymmetry": 0.62, "Vzz_axis": "towards a neighbouring Ta", "isotope": "79Br", "quadrupole_coupling_size_MHz": 142, "highest_NQR_line_MHz": 75.4}}}, "ground_state": {"method": "r²SCAN+rVV10", "program": "dft", "energy_above_hull_meV_per_atom": 77, "magnetic_order": "ferromagnetic"}, "notes_on_the_results": {"notes": ["By Löwdin's projections, Br's p orbital along the axis of Vzz holds 1.69 electrons, and the two across it 1.86 each on average. These counts move charge from anions to cations, so they compare only between sites with like neighbours, and to about 0.03 electron. In our tests an imbalance of under 0.2 electron followed the gradient poorly.", "The gradients are those of the magnetic state, whose order, uneven filling of the orbitals or slight distortion can give a site a gradient or an asymmetry that the structure's symmetry forbids. Where it makes a site's atoms differ, the largest is given. Vzz runs from +18.3 to +19.0 at Br. An NQR line leaves out the hyperfine field of that order, which would split it.", "The remaining notes are on the crystal's structure and ground state.", "A distortion to a lower symmetry strains the crystal by up to 0.4% and shifts atoms by up to 0.06 Å, which is averaged out in the structure that is given."]}, "run_times": {"this_property": ["r²SCAN+rVV10 single point with electric field gradients (18 atoms, 60 k-points, spin-polarised): 46 s on 16 vCPUs (Intel Xeon).", "r²SCAN+rVV10 single point (18 atoms, 60 k-points, spin-polarised): 47 s on 16 vCPUs (Intel Xeon).", "Together these used 25 vCPU-minutes."]}}